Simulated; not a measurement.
{"formula": "CaAcAgTe3", "space_group": "P2_1/m", "property": "point defect", "of": {"defect": "Er on Ca's site"}, "method": {"name": "HSE06 supercell at one k-point, with the atoms held where r²SCAN+rVV10 left them after a search in PBEsol, and corrected for its size, with the 4f electrons of Er held in the core, as many as Er³⁺ has", "program": "VASP 6.6.1, with our DFT code for the band gap and the permittivities, and pydefect 0.10.1 for the correction", "known_error": "This sort of defect wasn't checked systematically, but donors' levels deeper than 0.1 eV were 0.3 eV from measured ones on average, and anion vacancies' 0.5 eV; any level at which the 4f shell of Er gains or loses an electron is missing, and so is any charge that needs one."}, "notes": ["Charges from +1 to −1 were calculated, in a supercell of 48 atoms whose images lie 11.8 Å apart. There, at one mean-value k-point, away from Γ, VASP relaxed ten defect structures with PBEsol, and then, with r²SCAN+rVV10, the best at each charge that the defect held. A relaxation stops, often at its first step in the second functional, once it is predicted to gain under 4 meV more in the first or 8 meV in the second, and that gain is counted. One that runs out of steps may have up to 50 meV left. The size correction (after Kumagai and Oba) uses a static permittivity of 12.0 to 15.8 by axis.", "Only the nearest neighbours are listed, so longer bonds may be left out.", "A shallow level's depth isn't the hybrid's own, since the model takes its mass and permittivity from the study in r²SCAN.", "The remaining notes are on the crystal's structure and ground state.", "r²SCAN+rVV10 puts Cu's and Ag's filled d levels too high, so such a compound's gap is typically 0.6 to 1.1 eV too narrow, and can close.", "With spin–orbit coupling a gap in r²SCAN+rVV10 is usually too narrow, so it needn't be nearer the real one than the gap without."], "caution": "Some of these results are doubtful; see the notes after them.", "values": {"host_band_gap_eV": 1.48, "stable_charges": [1, 0], "transition_levels": [{"charges": "+1/0", "above_valence_band_eV": 1.45, "below_conduction_band_eV": 0.03, "kind": "shallow donor"}]}, "structure": {"cell": {"a": 9.079, "b": 4.47, "c": 9.881, "beta": 103.24}, "sites": [["Ag", "2e", 0.0786, 0.25, 0.0779], ["Ca", "2e", 0.6677, 0.25, 0.6609], ["Ac", "2e", 0.1873, 0.25, 0.7414], ["Te", "2e", 0.093, 0.25, 0.3696], ["Te", "2e", 0.5739, 0.25, 0.3353], ["Te", "2e", 0.7505, 0.25, 0.9899]], "relaxed_in": "r²SCAN+rVV10", "starting_structure": "a calculated one from the Alexandria database"}, "ground_state": {"method": "r²SCAN+rVV10", "program": "our DFT code", "energy_above_hull_meV_per_atom": 21, "magnetic_order": "none"}, "notes_on_the_results": {"notes": ["VASP then ran HSE06 on two of the defect's structures and on the perfect cell, with the atoms held. Those are the states that were stable in r²SCAN or might become so, and the hybrid hasn't tested any other charge. The valence-band top is the perfect cell's highest level, moved by r²SCAN's step from its k-point to the true top, and the gap of 1.5 eV is HSE06's by our DFT code. These values leave out spin–orbit coupling, which narrows the ground state's gap by 0.21 eV.", "As the Fermi level rises through the gap, the defect's charge goes from +1 to 0. (+1/0) is shallow: no deeper state of its electron was found, and a hydrogen-like model with a calculated band mass of 0.4 free-electron masses binds it by roughly 0.028 eV. No negative state was found to be stable in the gap.", "Counting from the valence-band top, the study from r²SCAN+rVV10's energies, in the same gap, has (+1/0) shallow, about 0.028 eV from the conduction-band bottom by a hydrogen-like model.", "At a charge of +1, it has 6 Te at 3.04 to 3.10 Å and 2 Ag at 3.73 Å, where Ca had 6 Te at 3.13 to 3.18 Å and 2 Ag at 3.77 Å.", "In HSE06 some of the charge is in a band at a charge of 0, so that state is left out.", "The 4f electrons of Er are held in the core, so any band edge, level or trapping that they would bring is left out. At a charge of −1 the extra electrons spread widely from each of the search's usual starting structures that settled in PBEsol, whose conduction band lies too low. So four distorted starting structures were relaxed again at a k-point where that band lies 0.47 eV higher. None gave a settled structure with those electrons localised in the gap. A DX centre isn't ruled out.", "These further numbers aren't settled. A state at a charge of 0 isn't counted, since some of the charge is in a band. If it is counted, then by HSE06's own states, at +1 and 0, (+1/0) lies 0.14 eV inside the conduction band. The energy of so spread an electron depends on the cell. At its one k-point, the perfect crystal's lowest empty level lies 0.44 eV above the conduction-band bottom, and the electron gains up to 0.08 eV by exchange with itself."]}, "run_times": {"this_property": ["Our DFT code, r²SCAN single point, 2 runs (12 atoms): 26 s (30 k-points) and 66 s (100 k-points) on 4 vCPUs (Intel Xeon).", "Our DFT code, r²SCAN single point with band energies (12 atoms, 30 k-points, bands at 68 k-points): 12 s on 16 vCPUs (AMD EPYC).", "Our DFT code, r²SCAN single point with band energies, 3 runs (12 atoms): from 30 s (30 k-points, bands at 20 k-points) to 34 s (48 k-points, bands at 4 k-points) on 4 vCPUs (Intel Xeon), summing to 98 s.", "Our DFT code, HSE06 single point with band energies (12 atoms, 30 k-points, bands at 3 k-points): 2.8 min on 32 vCPUs (Intel Xeon).", "Our DFT code, r²SCAN DFPT Γ-point phonons, permittivity and Born charges with their ground state (12 atoms, 72 k-points, 192-point k-mesh for the field's response in a reduced basis): 14 min on 16 vCPUs (AMD EPYC).", "pydefect, finite-size charge corrections, 10 runs: 2 to 4 s each on 4 vCPUs (Intel Xeon), summing to 25 s.", "Its runs, timed or not, include those on the perfect crystal, and the semilocal search for the defect's structures."]}}